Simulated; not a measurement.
{"formula": "Sc2ZrNbO", "space_group": "P4/mmm", "property": "optical response and colour of a metal", "method": {"name": "r²SCAN", "program": "dft", "known_error": "In our tests on 21 metals, its reflectance near 633 nm missed the measured one by 4 percentage points in the median, but by 19 to 28 in copper, TiN and AuAl₂, and in an earlier test by 38 in VN."}, "notes": ["The spectrum is that of independent particles, without local fields or spin–orbit coupling. The free electrons' damping isn't calculated, but taken as 0.1 eV. The transitions between bands are smeared by 0.1 eV, and their lifetimes, which would smooth peaks and dips, are left out.", "A reflectance is a flat surface's at normal incidence, and the colour is that of its mirror reflection in daylight. They and ε are means over polarisations. The film is free-standing and has that mean ε, and the sunlight is AM1.5G. The sphere is far smaller than the wavelength, and a value for a range is a mean over photon energy. The dip is the lowest clear local minimum from 390 to 750 nm, and its place is only rough.", "The lowest plasmon is taken as the first energy at which ε₁ rises through zero with an ε₂ under 2, or under 5 if that zero is sharp. The strongest peak of energy loss can lie far higher. Over 8 eV ε₁ often grazes zero, so the plasmon can be many eV wide, and another zero could have counted. Its energy hasn't been tested against measurement."], "structure": {"cell": {"a": 4.345, "c": 4.623}, "sites": [["Sc", "2e", 0, 0.5, 0.5], ["Zr", "1a", 0, 0, 0], ["Nb", "1c", 0.5, 0.5, 0], ["O", "1b", 0, 0, 0.5]], "relaxed_in": "r²SCAN", "starting_structure": "a calculated one from the Alexandria database"}, "values": {"unscreened_plasma_energy_of_free_electrons_eV": 3.99, "least_unscreened_plasma_energy_over_polarisations_eV": 3.41, "polarisation_of_plasmon_and_onset": "across c", "lowest_plasmon_eV": 8.99, "interband_onset_eV": null, "reflectance_percent": {"450 nm": 52, "550 nm": 58, "633 nm": 59, "650 nm": 59}, "permittivity_at_633_nm": {"ε1": -4.2, "ε2": 22}, "dip_in_reflectance": {"wavelength_nm": 480, "reflectance_percent": 51}, "interband_ε2": {"0.5 eV": 80, "0.75 eV": 46, "1 eV": 28, "1.25 eV": 27, "1.5 eV": 26, "2 eV": 21, "3 eV": 15, "5 eV": 7.5}, "plasmonic_quality_−ε1/ε2_at_633_nm": 0.19, "colour_CIELAB": {"L*": 80, "a*": 1, "b*": 5, "C*": 5}, "sunlight_absorbed_by_an_opaque_piece_percent": 40, "daylight_through_a_10_nm_film_percent": 24, "width_of_hyperbolic_range_eV": 0.0, "absorption_of_a_small_sphere_in_water_um2_per_um3": {"400 to 700 nm": 16, "700 to 1350 nm": 5.4}, "mean_interband_ε2_from_800_to_2500_nm": 37}, "ground_state": {"method": "r²SCAN", "program": "dft", "energy_above_hull_meV_per_atom": 92, "magnetic_order": "none"}, "notes_on_the_results": {"notes": ["The free electrons' plasma energy is 3.99 eV (4.2 across c and 3.4 along c). The plasmon is given for light polarised across c, where the crystal conducts best. With the transitions between bands, the lowest plasmon lies at 8.99 eV, where that polarisation's ε₁ rises through zero and ε₂, with the free electrons' part, is 1.4.", "For light polarised across c, the ε₂ of the transitions between bands is already over 1 at 0.3 eV, the lowest energy that is looked at, so no onset is given. A clear window, in which it stays under 1 just above the plasmon, is looked for only where the plasmon lies under 5 eV.", "At 633 nm, depending on the polarisation, it reflects 60% across c and 58% along c, a contrast of 2 points.", "The absorption of a small sphere of it in water has no strong, clear peak between 0.5 and 5 eV, but rises to 72 μm² per μm³ by 5 eV. The sphere's plasmon needs ε₁ near −3.5 and a small ε₂.", "From 0.52 eV to 0.71 eV, ε₁ is negative for one polarisation and positive for another. But to count as hyperbolic it has to be larger in size than ε₂ in both, and no such range is 0.05 eV wide. Within that stretch it comes nearest at 0.64 eV, where ε is −55 + 66i across c and 3.7 + 63i along c."]}, "run_times": {"this_property": ["r²SCAN single point with independent-particle optics (5 atoms, 686 k-points, 75 bands, k·p interpolation between the k-points): 45 s on 4 vCPUs (AMD EPYC)."]}}